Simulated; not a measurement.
{"formula": "Pt2RhSi", "space_group": "Fmmm", "property": "orbital make-up of the electronic states", "method": {"name": "r²SCAN, with Löwdin's projections of the states", "program": "our DFT code", "known_error": "In our tests on 61 crystals, our DFT code and VASP agreed within 0.05 eV on a centre and 1 point on a share nine times in ten, but another choice of orbitals often changes a share by 10 to 60% of itself, and typically moves a centre by 0.1 eV, or by 0.3 for an early metal's d and 0.7 for a metal's p."}, "notes": ["Our DFT code projects the states on free atoms' orbitals, made orthogonal by Löwdin's method, and our own script averages over energy, so counts and shares are approximate.", "A shell's centre is the mean energy of the middle 80% of its filled states, over all its element's atoms, and its marks are the means around their 10% and 90% points. Its count includes its share of the bonds, so a formally empty shell has one too.", "Energies are from the Fermi level, and states are counted down to −12 eV, or −17 for Si 3p. A shell may have gaps between its marks, so its centre is a mean and needn't be a level. Weight in a distant band can pull a mark far out, and the centre too.", "Densities of states are of both spins, and are converged to about 5%, except beside narrow peaks and in dips. Those at the Fermi level are averaged over about 0.1 eV, so beside a steep edge they take in its tail.", "The rest of the states lies in shells that aren't named, such as most elements' outer s, or in no orbital, as between the atoms. Most metals' empty p shells aren't projected on, so their neighbours' counts and shares take in part of that weight.", "These states are calculated without spin–orbit coupling, which would split Pt 5d."], "structure": {"cell": {"a": 7.578, "b": 7.693, "c": 7.791}, "sites": [["Pt", "8f", 0.25, 0.25, 0.25], ["Pt", "8h", 0, 0.1841, 0], ["Rh", "8g", 0.3188, 0, 0], ["Si", "8i", 0, 0, 0.2523]], "relaxed_in": "r²SCAN", "starting_structure": "a calculated one from the Open Quantum Materials Database"}, "values": {"filled_shells": {"Pt 5d": {"electrons_per_atom": 8.9, "centre_eV": -3.93, "lower_mark_eV": -6.5, "upper_mark_eV": -1.3}, "Rh 4d": {"electrons_per_atom": 8.3, "centre_eV": -3.02, "lower_mark_eV": -6.0, "upper_mark_eV": -0.8}, "Si 3p": {"electrons_per_atom": 2.6, "centre_eV": -5.43, "lower_mark_eV": -7.7, "upper_mark_eV": -2.1}}, "states_at_the_fermi_level_per_eV_per_atom": 0.76, "mean_states_per_eV_per_atom_in_ranges_from_the_fermi_level": {"−1.5 to 0 eV": 0.73, "−0.3 to 0 eV": 0.64, "0 to 0.3 eV": 0.72, "0 to 1.5 eV": 0.41}, "shares_at_the_fermi_level_percent": {"Pt 5d": 45, "Rh 4d": 45, "Si 3p": 3, "the rest": 7}, "states_at_the_fermi_level_per_eV_per_atom_of_its_element": {"Pt 5d": 0.69, "Rh 4d": 1.37, "Si 3p": 0.098}}, "ground_state": {"method": "r²SCAN", "program": "our DFT code", "energy_above_hull_meV_per_atom": 101, "magnetic_order": "none"}, "notes_on_the_results": {"notes": ["Within 1.5 eV of the Fermi level the density of states, per eV and atom and averaged over about 0.1 eV, is highest (1.15) at the lower end of that range. Within 1.5 eV of the Fermi level it is lowest (0.15) at +0.55 eV."]}, "run_times": {"this_property": ["Our DFT code, r²SCAN single point with density of states (8 atoms, 9×9×9 k-mesh, 17×17×17 k-mesh for the density of states): 26 s on 16 vCPUs (Intel Xeon)."]}}